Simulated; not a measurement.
{"fragment": "MoO2I2", "formula": "MoO2I2", "face": "Mo(111)", "about": "Part of a network of reactions for the thermal atomic layer deposition of Mo on itself. The slab was cut from the crystal at rev-vdW-DF2's lattice (a = 3.149 Å), and is 9.7 Å thick, with its lowest 50% of atoms held. In rev-vdW-DF2 its surface energy is 8% above that of the lowest face that was tried, (110). In rev-vdW-DF2's tests of this slab with Cl, CO and an adatom, a finer k-mesh than the energies' moved an energy of adsorption by up to 0.03 eV (1.5%), a wider cell (where the site was the same) by 0.010 eV (0.6%), and more held layers by 0.06 eV (3.7%), where the percentages are of those energies' mean size.", "method": "Plane-wave PAW DFT. rev-vdW-DF2 made the structures and vibrations, from starts that learned potentials proposed, and r²SCAN+rVV10, optB88-vdW and RPBE are single points on those structures. optB88-vdW is close kin to rev-vdW-DF2, so their agreement shows little, and RPBE has no dispersion, so it binds large fragments too weakly. A star marks what is adsorbed. Each fragment is alone in its cell on a clean face, where a film that grows is crowded and rough. Energies are electronic, with no zero-point energy unless they say so. The slab is Mo84, with its lowest 42 atoms held, in a cell of 1.20 nm² by 25 Å, with a dipole correction. Its k-mesh is 2×2 shifted for structures and 3×3 shifted for energies, which are extrapolated from a Gaussian smearing of 0.2 eV. Each energy had a search for lower electronic states. rev-vdW-DF2's also tested for a magnet, and the other methods have spin only where it found one. Free molecules and solids were relaxed in rev-vdW-DF2 too, in cells and meshes of their own, and each method has one cutoff for them and the slab. Atoms count as bonded within 1.22 times the sum of their covalent radii plus 0.1 Å, and hollows of different stacking aren't told apart. Wavenumbers are with the slab held still, so by the reduced mass the stretch of a bond to one of its atoms is too low, by up to about half where that atom is much the lighter.", "search": "The learned potential PET-MAD relaxed 112 starts, which were made by bringing the free molecule down onto the face, and as that could put its centre on the slab, 72 more that were docked. It then tried 96 changes to the lowest. Another learned potential relaxed 144 more starts. DFT relaxed 4 of the proposed structures.", "known_errors": ["Against 9 binding energies of H, O and small molecules on Ru, Rh and Ir, derived from measurements, the mean absolute error was 0.33 eV (29% of the mean size) in rev-vdW-DF2, 0.49 (43%) in r²SCAN+rVV10, 0.33 (29%) in optB88-vdW and 0.29 (25%) in RPBE. In rev-vdW-DF2, all of them were too strong. RPBE's error is mostly that of NH₃ and two alkanes, which it binds too weakly or not at all. In rev-vdW-DF2, 7 differences between them of over 0.2 eV (0.61 on average) were 25% off, and 100% had the right sign. So rev-vdW-DF2 missed our pass mark (0.2 eV and 25%, with differences under 50% off and 85% right in sign). Trends between faces are barely tested. No measured case had a halogen, a precursor or a large ligand, or was on Mo or a compound.", "In all 26 whole reactions that were checked against tabulated enthalpies (of metal halides, carbonyls and RuO₄), all four methods put the way from the gaseous precursor to the film too far uphill, by a mean 1.6 to 1.9 eV a molecule (47% to 57% of the mean size). Their spread doesn't show this error, and how it's shared among the steps is unknown.", "A random 75 early fragments were searched again, about three times as hard and from another seed. In rev-vdW-DF2 that found a state over 0.1 eV lower (3% of a mean formation energy) in 6 of them, by at most 0.8 eV. The larger ones among them had had about 50 to 65 starts on PET-MAD, where later ones have 112."], "first_starts_that_became_something_else_on_PET-MAD": {"MoO2* + 2 I*": 77, "MoO2I* + I*": 31}, "adsorption_energy_eV": {"reaction": "MoO2I2(g) → MoO2I2*", "rev-vdW-DF2": -7.29, "r²SCAN+rVV10": -8.03, "optB88-vdW": -7.18, "RPBE": -5.27, "range": "2.76 eV, 40% of their mean size (0.85 eV without RPBE)", "signs": "agree"}, "formation_energy_eV": {"reaction": "Mo(solid) + 2 HI(g) + 2 H2O(g) → MoO2I2* + 3 H2(g)", "rev-vdW-DF2": -7.86, "r²SCAN+rVV10": -8.44, "optB88-vdW": -8.09, "RPBE": -6.1, "range": "2.34 eV, 31% of their mean size (0.58 eV without RPBE)", "signs": "agree"}, "desorption": {"about": "Whole, by detailed balance with an ideal gas, assuming that every collision sticks with no barrier, on 15 sites a nm². It may react sooner. The adsorbate's atoms vibrate harmonically on a rigid slab, with imaginary modes and those under 50 cm⁻¹ raised to that, which understates the entropy of what is loosely bound.", "°C": [200, 300, 400], "rev-vdW-DF2_zero_point_change_on_adsorbing_eV": 0.01, "free_energy_of_adsorption_at_10_Pa_eV": {"rev-vdW-DF2": [-5.82, -5.52, -5.23], "r²SCAN+rVV10": [-6.57, -6.27, -5.98], "optB88-vdW": [-5.71, -5.42, -5.13], "RPBE": [-3.81, -3.51, -3.22]}, "log10_rate_constant_per_s": {"rev-vdW-DF2": [-58.4, -45.0, -35.6], "r²SCAN+rVV10": [-66.3, -51.6, -41.2], "optB88-vdW": [-57.2, -44.1, -34.8], "RPBE": [-36.9, -27.3, -20.6], "range": [29.4, 24.3, 20.6], "range_without_RPBE": [9.1, 7.5, 6.4]}}, "in_rev-vdW-DF2": {"bonded": "Mo to 7 Mo; I to 1 Mo; I to 3 Mo; O to 2 Mo (×2)", "bonds_to_the_slab_Å": {"Mo1–Mo(s)": [2.5, 2.69, 2.85, 2.86, 2.96, 2.97, 3.21], "I2–Mo(s)": [2.72], "I3–Mo(s)": [2.84, 2.99, 3.03], "O4–Mo(s)": [2.04, 2.1], "O5–Mo(s)": [2.01, 2.13]}, "own_bonds_Å": {"Mo1–I2": 2.96, "Mo1–O4": 2.01, "Mo1–O5": 2.02}, "bader_charge_e": -2.13, "bader_charges_e": {"Mo1": 0.82, "I2": -0.38, "I3": -0.42, "O4": -1.08, "O5": -1.08}, "work_function_eV": {"clean": 4.27, "with_it": 4.51}, "d_band_centre_of_the_bonded_atoms_when_clean_eV": -0.16, "largest_move_of_a_slab_atom_Å": 0.22, "wavenumbers_cm-1": "32 37 52 55 111 119 144 160 203 292 325 412 424 524 538", "poses_and_their_eV_above_it_on_the_structures_mesh": [["Mo to 7 Mo; I to 1 Mo; I to 3 Mo; O to 2 Mo (×2)", 0.0], ["Mo to 7 Mo; I to 3 Mo (×2); O to 2 Mo; O to 1 Mo", 0.21]], "structure_Å": "Mo1 0.00 0.00 0.96; I2 2.25 -0.41 2.84; I3 -3.26 -0.01 2.06; O4 -0.26 -1.97 1.26; O5 0.47 1.94 1.25; Mo(s) -0.15 0.03 -1.53; Mo(s) -2.71 0.54 -0.67; Mo(s) 0.66 -2.45 -0.57; Mo(s) 1.53 2.01 -0.59; Mo(s) -1.06 2.51 0.07; Mo(s) 2.52 -0.47 0.13; Mo(s) -1.93 -1.90 0.10; Mo(s) -5.24 1.01 0.06"}, "doubts": ["Some of these results are doubtful; see the notes after them."], "notes_on_the_results": {"doubts": ["It is 0.21 eV higher in rev-vdW-DF2 in the lowest pose found with no bond past the usual limit.", "In DFT 2 of its 4 starts didn't stay whole, and the lowest of those became MoO2I* + I*, so this minimum may be a high and short-lived one, whose energy is no guide to how strongly the face binds it."]}, "run_times": ["a search for a fragment's poses with the learned potential PET-MAD (89 atoms): 998 s on 16 vCPUs (AMD EPYC).", "relaxations with a learned potential, and not DFT (89 atoms): 30 s on one shared H100.", "rev-vdW-DF2 relaxation of a slab, 5 runs (84 to 89 atoms): 71 to 705 s each on 16 vCPUs (AMD EPYC, Intel Xeon).", "rev-vdW-DF2 single point on a slab, with a search for lower electronic states, 3 runs (84 to 89 atoms): 55 to 929 s each on 16 vCPUs (AMD EPYC, Intel Xeon).", "r²SCAN+rVV10 single point on a slab, with a search for lower electronic states, 2 runs (84 to 89 atoms): 183 to 668 s each on 16 vCPUs (AMD EPYC, Intel Xeon).", "optB88-vdW single point on a slab, with a search for lower electronic states, 2 runs (84 to 89 atoms): 81 to 111 s each on 16 vCPUs (AMD EPYC, Intel Xeon).", "RPBE single point on a slab, with a search for lower electronic states, 2 runs (84 to 89 atoms): 143 to 168 s each on 16 vCPUs (Intel Xeon).", "rev-vdW-DF2 force constants of an adsorbate by finite differences in the DFT code (89 atoms): 641 s on 16 vCPUs (AMD EPYC)."]}